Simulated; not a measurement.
{"title": "Ca dissolved in Rh", "series": ["Ca in elemental metals, on the host's site", "Guests in Rh, on the host's site"], "method": "Plane-wave PAW DFT in our DFT code, in a neutral periodic cell of the ideal crystal, of fixed size, at 0 K, with no zero-point energy or spin–orbit coupling. The learned potential PET-OMat-S 1.0 proposed starting structures, and gives none of the values. r²SCAN relaxed them with quicker settings: a 2×2×2 k-mesh, a smearing of 0.2 eV, coarser grids, larger cores for a host's late metals, and plane waves that fade out around 390 eV. r²SCAN's energies are single points at those structures, on a 6×6×6 mesh (interpolated from a coarser one) with that cutoff at 450 eV and a search for lower electronic and magnetic states, and are extrapolated from a smearing of 0.1 eV to none. PBEsol, RPBE and optB86b-vdW gave single points on the coarse mesh, with spin only where r²SCAN has moments and with those structures stretched to each one's own lattice, and take r²SCAN's correction for the mesh.", "definitions": "A solution energy is that of putting one guest atom in the crystal, and is positive where that costs energy. The guest comes from face-centred cubic Ca. A removed host atom joins the host. A relaxation volume is by how much the defect would swell a free crystal, from the cell's pressure. The strain energy is roughly what that swelling would take off the solution energy, and hasn't been taken off. A route's highest saddle includes the making of any vacancy, and so is its activation energy in equilibrium, along its easiest direction. Routes and sites that aren't listed aren't compared, and may be lower.", "known_errors": "These solution energies haven't been checked against measurements. In metals, solutes' activation energies by vacancies were on average 6% off the measured ones, and their differences 74%. That misses our mark for the differences. In tests, a final mesh 1.6 times as dense moved 9 solution energies by 0.03 eV on average (0.9% of their size, and 0.06 eV at most). Cells of twice the size moved 15 solution energies by 0.05 eV on average (1.4% of their size, and 0.19 eV at most). VASP in our DFT code's place moved 9 solution energies by 0.01 eV on average (0.3% of their size, and 0.03 eV at most).", "host": {"name": "Rh", "structure": "face-centred cubic", "space_group": "Fm-3m (225)", "r²SCAN lattice constants, Å": [3.801, 3.801, 3.801], "r²SCAN bulk modulus, GPa": 280, "supercell": "108 sites, at least 11.4 Å from their images"}, "sites": {"on the Rh site": {"solution energy, eV": {"r²SCAN": 0.37, "PBEsol": 0.65, "RPBE": 0.56, "optB86b-vdW": 0.33}, "agreement": "r²SCAN, PBEsol, RPBE and optB86b-vdW put it from 0.33 to 0.65 eV, a spread of 86% of r²SCAN's value.", "in r²SCAN": {"guest's nearest atoms' distances, Å": {"Rh": [2.75, 2.75, 2.75, 2.75, 2.75, 2.75, 2.75, 2.75, 2.75, 2.75, 2.75, 2.75]}, "guest's Bader charge, e": 1.2, "guest's Bader volume, Å³": 9.9, "guest's moment, μB": 0.0, "relaxation volume, Å³": 7.6, "those distances in the perfect crystal, Å": {"Rh": [2.69, 2.69, 2.69, 2.69, 2.69, 2.69, 2.69, 2.69, 2.69, 2.69, 2.69, 2.69]}, "guest's distance from the site, Å": 0.0, "largest move of a host atom, Å": 0.07, "strain energy of the fixed cell, eV": 0.03, "atoms around the guest (x y z from it, Å)": "Rh 1.95 1.95 0.00; Rh 0.00 1.95 1.95; Rh 1.95 0.00 1.95; Rh -1.95 1.94 0.00; Rh 1.95 0.00 -1.95; Rh -1.95 0.00 1.95; Rh 0.00 1.95 -1.95; Rh 1.95 -1.95 0.00; Rh 0.00 -1.95 1.95; Rh -1.95 -1.95 0.00; Rh -1.95 0.00 -1.95; Rh 0.00 -1.95 -1.95"}}}, "compared": {"each route's highest saddle over the guest on its lowest site, eV": {"by vacancies": {"r²SCAN": 3.17, "PBEsol": 3.63, "RPBE": 2.91, "optB86b-vdW": 3.38}}}, "run_times": ["r²SCAN relaxation of the perfect supercell, in our DFT code (108 atoms): 53 s on 16 vCPUs (AMD EPYC).", "r²SCAN single points at the full cutoff, on the fine mesh with a search for lower electronic states, and on the coarse mesh, in our DFT code (108 atoms): 690 s on 16 vCPUs (AMD EPYC).", "single points in PBEsol, RPBE, optB86b-vdW, in our DFT code (108 atoms): 174 s on 8 vCPUs (AMD EPYC).", "relaxations of a reference crystal or molecule in each functional, in our DFT code, 4 runs (1 to 4 atoms): 6 to 19 s each on 8 vCPUs (AMD EPYC, Intel Xeon 6975P-C).", "a search for single sites' forms with the learned potential PET-OMat-S 1.0, which only proposes structures (108 atoms): 33 s on 4 vCPUs (Intel Xeon).", "r²SCAN relaxations of one site, in our DFT code (108 atoms): 85 s on 8 vCPUs (AMD EPYC 9755).", "r²SCAN single points at the full cutoff, on the fine mesh with a search for lower electronic states, and on the coarse mesh, in our DFT code (108 atoms): 36 s on one H100.", "single points in PBEsol, RPBE, optB86b-vdW, in our DFT code (108 atoms): 12 s on one H100."]}